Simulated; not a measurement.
{"subject": "A step of wet etching: the Si–N bond of Si(NHSiH₃)(OH)₂–NHSiH₃, attacked in water by HF with H₃O⁺, with 3 further water molecules", "context": "The cluster is a free molecule that stands for one site of silicon nitride, with no lattice to hold it. The etchant is met in acidified HF. Clusters and etchants are crossed systematically, so this needn't be a workable etch, and one step's rate isn't a film's etch rate.", "cluster_smiles": "O[Si:1](O)(N[SiH3])[NH:2][SiH3]", "etchant_smiles": "[FH:3].[OH3+]", "numbered_atoms": "1 is the centre, 2 leaves it, and 3 or an atom like it attacks. Protons on N, O, S and halogens are free to move, so the names are of the starting forms.", "total_charge": 1, "method": {"search": "A learned potential (OrbMol-v2), with a correction for the solvent that we fitted to DFT, searched at random for the complexes, intermediates and saddles, with protons passing directly or by way of the other molecules. It kept only paths on which the named etchant breaks the named bond, though a water may bind the centre too, and which leave the cluster's other bonds whole. So an attack by another of the molecules, on another bond or on a capping group may be faster. Most of that search ran on a quicker network that we taught to copy the potential, which then refined the lowest. All structures are closed shells, so no path by way of radicals, or of the solid's own electrons and holes, was searched.", "structures_and_vibrations": "B3LYP-D4 in PySCF, in a C-PCM continuum of water with SMD's radii (but at least 2 Å for metals), then converged the lowest candidates, followed each saddle downhill to both its ends by relaxations in short steps, and gave the vibrations, by differences of its forces. Its basis is def2-SVP on H to F, and def2-TZVP on heavier atoms without the main groups' f functions, with diffuse functions on N, chalcogens and halogens. Every structure, vibration and energy here is from DFT or beyond. ", "energies": "Final energies are single points by PySCF, in the def2-TZVPD basis with density fitting, in SMD's continuum of water at 25 °C, with SMD18's radii for Br and I and at least 2 Å for each metal. Elements past Kr have def2's scalar-relativistic core potentials, and there is no other relativity, no spin–orbit coupling and no counterpoise correction. The second continuum is C-PCM, with 1.2 times the van der Waals radii (1.32 Å for H, and at least 2.4 Å for metals) and no surface tensions. The values in a vacuum are on the same structures. There most ions with two or more negative charges don't bind their last electrons, which only the basis holds in. CCSD(T) is a composite estimate of its basis limit in a vacuum, with ωB97M-V's solvation energy added: Hartree–Fock in quadruple zeta, MP2's correlation extrapolated from triple and quadruple zeta (both by PySCF), and Psi4's DLPNO-CCSD(T) less its local MP2 in triple zeta, with its normal cut-offs, but for a tight one on pairs and looser ones on triples. The bases are jun-cc-pV(n+d)Z for H, B to F and Al to Cl, cc-pwCVnZ for the d block, and aug-cc-pwCVnZ less its highest diffuse shell for the heavier p block, with core potentials from Cu on. The d block's outer cores and the heavier p block's d shells are correlated, and other cores are frozen. On 14 small reactions of ours, the local approximation was 0.014 eV (0.6% of their mean size) from canonical CCSD(T) on average, and at most 0.04 eV (3%), and bound every complex a little too weakly.", "charges_and_bond_orders": "Charges, Wiberg's bond orders (both in intrinsic atomic orbitals) and frontier levels are ωB97M-V's in SMD. Atoms are numbered by their lines in that point's own structure, and angles are in degrees.", "free_energies": "A free energy adds to each method's energy the zero-point and thermal terms of a rigid rotor and harmonic oscillator, with Grimme's free-rotor entropy for soft modes, at 1 mol/L. Each state is the lowest arrangement that was found for it, with no symmetry number or entropy of conformers, so values are for one bond. Changes of conformer and of hydrogen bonds, the moves of protons away from an intermediate's centre or within the reactants' and products' complexes, and a metal's uptake of water are all taken to be fast.", "barriers_and_rates": "The barrier is the largest rise in free energy along the path, from the separate reactants, their complex, or any intermediate that is reached before that rise's top. B3LYP-D4, with estimated thermal terms, judges which minima off the path are so reached. But where such a minimum seemed deep enough to raise the barrier, and its way in lay within about 30 kJ/mol of that top, ωB97M-V at 25 °C settles it for all methods. Every method's barrier is along the path that is lowest by ωB97M-V, which needn't be its own lowest. Rates are Eyring's, with no tunnelling or recrossing. The continuum is that of pure water at 25 °C at every temperature, which is a rough stand-in for a hot or concentrated bath, and its own entropy is counted in the energy. Bringing molecules together costs a gas's entropy here, so a barrier from the separate reactants probably grows too fast with temperature, by roughly 15 kJ/mol in 100 K, and these rates give no reliable activation energy."}, "known_errors": "These calculations missed their check against measurements, in every method. On 31 measured rates of molecules in water, ωB97M-V's barriers are 13 kJ/mol (17%) off on average, which is over a hundredfold in rate. It orders 49 of 53 clearly different pairs of molecules' rates rightly, but its differences are about as far off as the measured ones are large. Against 19 etch rates of Si, Ge and their compounds, each taken as one site's barrier, it's 27 kJ/mol (30%) off, and orders only 16 of 21 clear pairs rightly, so it doesn't predict selectivities. Its 22 activation energies are 30 kJ/mol (51%) too low on average. No molecule tested an oxidation, fluoride's attack on Si, or any bond of Si or Ge but Si–O, and nothing tested HfO₂, ZrO₂, a low-k film or any III–V compound but AlN. For Si–N bonds, ωB97M-V's barriers are 38 kJ/mol (40%) too low on average against six etch rates of silicon nitride, and they wrongly make it faster than silica in dilute HF. In our own tests, three new searches in place of the one, with an earlier and less thorough way of following them up, moved 102 barriers by 4 kJ/mol (6%) on average, 13 of them by over 10, and by at most 26. Converging and vibrating the structures again in a triple-zeta basis on every atom moved 21 smaller cases' barriers by 1.2 kJ/mol (1.4%) on average, and by at most 4. The forces leave out the grid's response. Adding it, on a finer grid, moved 34 structures' free energies by 0.3 kJ/mol on average (0.4% of a typical barrier), and by at most 3.", "separate_reactants": {"about": "The zero of every level is the cluster alone at 1 mol/L, and the etchant together with its waters at 1 mol/L, each in the continuum. That leaves out the coming together of HF and H₃O⁺ from a dilute bath, whose free energy is +21 kJ/mol by ωB97M-V at 1 mol/L, from three waters round each.", "cluster": {"centre": "Si2", "centre's_charge": 1.86, "centre's_neighbours": [{"atoms": "Si2–N6", "group": "NH(Si), which leaves", "length_ang": 1.708, "bond_order": 0.78, "charge": -1.21, "hydrogen_bonds_accepted": 0}, {"atoms": "Si2–O1", "group": "OH", "length_ang": 1.65, "bond_order": 0.75, "charge": -0.91, "hydrogen_bonds_accepted": 0, "angle_from_the_leaving_atom": 104}, {"atoms": "Si2–O3", "group": "OH", "length_ang": 1.652, "bond_order": 0.73, "charge": -0.91, "hydrogen_bonds_accepted": 0, "angle_from_the_leaving_atom": 115}, {"atoms": "Si2–N4", "group": "NH(Si)", "length_ang": 1.708, "bond_order": 0.77, "charge": -1.21, "hydrogen_bonds_accepted": 0, "angle_from_the_leaving_atom": 110}], "highest_filled_eV": -9.76, "lowest_empty_eV": 0.717}, "etchant_with_its_waters": {"molecules": "HF + H₃O⁺ + 3 H₂O", "highest_filled_eV": -12.274, "imaginary_modes_counted_as_real_per_cm": ["30i"]}}, "mechanism": "associative: the centre takes a new group, and the bond breaks afterwards", "lowest_path_found": [{"point": "the reactants' complex", "molecules": "Si₃H₁₁N₂O₂⁺ + HF + 4 H₂O", "free_energy_at_25_C_kJ_per_mol": {"ωB97M-V": 5.9, "PBE0-D3(BJ)": 2.0, "r²SCAN-D4": 6.5, "LC-ωPBE-D3(BJ)": 4.7, "ωB97M-V in C-PCM": -0.2}, "energy_without_thermal_terms_by_ωB97M-V_kJ_per_mol": -61.6, "centre": "Si2", "centre's_charge": 1.87, "centre's_neighbours": [{"atoms": "Si2–N6", "group": "NH₂(Si), which leaves", "length_ang": 1.842, "bond_order": 0.54, "charge": -0.98, "hydrogen_bonds_accepted": 0}, {"atoms": "Si2–O1", "group": "OH", "length_ang": 1.617, "bond_order": 0.82, "charge": -0.92, "hydrogen_bonds_accepted": 0, "angle_from_the_leaving_atom": 106}, {"atoms": "Si2–O3", "group": "OH", "length_ang": 1.615, "bond_order": 0.82, "charge": -0.91, "hydrogen_bonds_accepted": 0, "angle_from_the_leaving_atom": 106}, {"atoms": "Si2–N4", "group": "NH(Si)", "length_ang": 1.693, "bond_order": 0.81, "charge": -1.2, "hydrogen_bonds_accepted": 0, "angle_from_the_leaving_atom": 108}]}, {"point": "saddle 1", "what": "Between the two ends of its descents, Si2–F8 forms.", "unstable_mode_per_cm": "97i", "that_mode_mostly_changes": ["Si2–F8"], "free_energy_at_25_C_kJ_per_mol": {"ωB97M-V": 27.3, "PBE0-D3(BJ)": 32.5, "r²SCAN-D4": 28.6, "LC-ωPBE-D3(BJ)": 32.0, "ωB97M-V in C-PCM": 21.4}, "energy_without_thermal_terms_by_ωB97M-V_kJ_per_mol": -46.1, "centre": "Si2", "centre's_charge": 1.85, "centre's_neighbours": [{"atoms": "Si2–N6", "group": "NH(Si), which leaves", "length_ang": 1.693, "bond_order": 0.84, "charge": -1.19, "hydrogen_bonds_accepted": 0}, {"atoms": "Si2–O1", "group": "OH", "length_ang": 1.632, "bond_order": 0.78, "charge": -0.9, "hydrogen_bonds_accepted": 0, "angle_from_the_leaving_atom": 122}, {"atoms": "Si2–O3", "group": "OH", "length_ang": 1.622, "bond_order": 0.77, "charge": -0.9, "hydrogen_bonds_accepted": 1, "angle_from_the_leaving_atom": 117}, {"atoms": "Si2–N4", "group": "NH₂(Si)", "length_ang": 1.863, "bond_order": 0.53, "charge": -0.94, "hydrogen_bonds_accepted": 0, "angle_from_the_leaving_atom": 103}, {"atoms": "Si2–F8", "group": "F", "length_ang": 2.554, "bond_order": 0.1, "charge": -0.59, "hydrogen_bonds_accepted": 1, "angle_from_the_leaving_atom": 79}]}, {"point": "intermediate 1", "what": "an adduct", "molecules": "Si₃H₁₁N₂O₂F + H₃O⁺ + 3 H₂O", "free_energy_at_25_C_kJ_per_mol": {"ωB97M-V": -21.5, "PBE0-D3(BJ)": -14.7, "r²SCAN-D4": -18.9, "LC-ωPBE-D3(BJ)": -17.9, "ωB97M-V in C-PCM": -16.8}, "energy_without_thermal_terms_by_ωB97M-V_kJ_per_mol": -106.4, "note": "It's the same molecule as intermediate 2, but for its conformer and any protons away from the centre, with a like group named as the one that leaves. So no saddle need be crossed between them.", "centre": "Si2", "centre's_charge": 1.84, "centre's_neighbours": [{"atoms": "Si2–N6", "group": "NH(Si), which leaves", "length_ang": 1.721, "bond_order": 0.78, "charge": -1.19, "hydrogen_bonds_accepted": 0}, {"atoms": "Si2–O1", "group": "OH", "length_ang": 1.664, "bond_order": 0.72, "charge": -0.91, "hydrogen_bonds_accepted": 0, "angle_from_the_leaving_atom": 122}, {"atoms": "Si2–O3", "group": "OH", "length_ang": 1.698, "bond_order": 0.63, "charge": -0.85, "hydrogen_bonds_accepted": 1, "angle_from_the_leaving_atom": 121}, {"atoms": "Si2–N4", "group": "NH₂(Si)", "length_ang": 1.978, "bond_order": 0.43, "charge": -0.94, "hydrogen_bonds_accepted": 0, "angle_from_the_leaving_atom": 91}, {"atoms": "Si2–F8", "group": "F", "length_ang": 1.733, "bond_order": 0.47, "charge": -0.61, "hydrogen_bonds_accepted": 1, "angle_from_the_leaving_atom": 91}]}, {"point": "intermediate 2", "what": "an adduct", "molecules": "Si₃H₁₁N₂O₂F + H₃O⁺ + 3 H₂O", "free_energy_at_25_C_kJ_per_mol": {"ωB97M-V": -20.1, "PBE0-D3(BJ)": -15.5, "r²SCAN-D4": -19.6, "LC-ωPBE-D3(BJ)": -17.1, "ωB97M-V in C-PCM": -17.6}, "energy_without_thermal_terms_by_ωB97M-V_kJ_per_mol": -106.1, "note": "It's the same molecule as intermediate 1, but for its conformer and any protons away from the centre, with a like group named as the one that leaves. So no saddle need be crossed between them.", "centre": "Si2", "centre's_charge": 1.84, "centre's_neighbours": [{"atoms": "Si2–N6", "group": "NH₂(Si), which leaves", "length_ang": 1.984, "bond_order": 0.43, "charge": -0.93, "hydrogen_bonds_accepted": 0}, {"atoms": "Si2–O1", "group": "OH", "length_ang": 1.68, "bond_order": 0.68, "charge": -0.87, "hydrogen_bonds_accepted": 1, "angle_from_the_leaving_atom": 85}, {"atoms": "Si2–O3", "group": "OH", "length_ang": 1.689, "bond_order": 0.66, "charge": -0.86, "hydrogen_bonds_accepted": 1, "angle_from_the_leaving_atom": 87}, {"atoms": "Si2–N4", "group": "NH(Si)", "length_ang": 1.715, "bond_order": 0.8, "charge": -1.18, "hydrogen_bonds_accepted": 0, "angle_from_the_leaving_atom": 92}, {"atoms": "Si2–F8", "group": "F", "length_ang": 1.728, "bond_order": 0.48, "charge": -0.6, "hydrogen_bonds_accepted": 1, "angle_from_the_leaving_atom": 176}]}, {"point": "saddle 2", "what": "Between the two ends of its descents, H32 moves from O12 to N4.", "unstable_mode_per_cm": "889i", "that_mode_mostly_changes": ["N4–H32", "O12–H32"], "free_energy_at_25_C_kJ_per_mol": {"ωB97M-V": -13.7, "PBE0-D3(BJ)": -12.0, "r²SCAN-D4": -15.7, "LC-ωPBE-D3(BJ)": -12.5, "ωB97M-V in C-PCM": -17.0}, "energy_without_thermal_terms_by_ωB97M-V_kJ_per_mol": -91.4, "centre": "Si2", "centre's_charge": 1.87, "centre's_neighbours": [{"atoms": "Si2–N6", "group": "NH₂(Si), which leaves", "length_ang": 1.969, "bond_order": 0.43, "charge": -0.94, "hydrogen_bonds_accepted": 0}, {"atoms": "Si2–O1", "group": "OH", "length_ang": 1.66, "bond_order": 0.73, "charge": -0.89, "hydrogen_bonds_accepted": 0, "angle_from_the_leaving_atom": 86}, {"atoms": "Si2–O3", "group": "OH", "length_ang": 1.674, "bond_order": 0.7, "charge": -0.88, "hydrogen_bonds_accepted": 1, "angle_from_the_leaving_atom": 86}, {"atoms": "Si2–N4", "group": "NH(Si)", "length_ang": 1.792, "bond_order": 0.63, "charge": -1.09, "hydrogen_bonds_accepted": 1, "angle_from_the_leaving_atom": 90}, {"atoms": "Si2–F8", "group": "F", "length_ang": 1.706, "bond_order": 0.51, "charge": -0.62, "hydrogen_bonds_accepted": 0, "angle_from_the_leaving_atom": 178}], "other_changing_bonds": [{"atoms": "N4–H32", "length_ang": 1.345, "bond_order": 0.38}, {"atoms": "O12–H32", "length_ang": 1.185, "bond_order": 0.45}]}, {"point": "intermediate 3", "what": "an adduct", "molecules": "Si₃H₁₂N₂O₂F⁺ + 4 H₂O", "free_energy_at_25_C_kJ_per_mol": {"ωB97M-V": -48.2, "PBE0-D3(BJ)": -37.2, "r²SCAN-D4": -42.0, "LC-ωPBE-D3(BJ)": -42.6, "ωB97M-V in C-PCM": -57.9}, "energy_without_thermal_terms_by_ωB97M-V_kJ_per_mol": -132.9, "centre": "Si2", "centre's_charge": 1.88, "centre's_neighbours": [{"atoms": "Si2–N6", "group": "NH₂(Si), which leaves", "length_ang": 1.967, "bond_order": 0.45, "charge": -0.93, "hydrogen_bonds_accepted": 0}, {"atoms": "Si2–O1", "group": "OH", "length_ang": 1.647, "bond_order": 0.73, "charge": -0.89, "hydrogen_bonds_accepted": 1, "angle_from_the_leaving_atom": 93}, {"atoms": "Si2–O3", "group": "OH", "length_ang": 1.631, "bond_order": 0.78, "charge": -0.92, "hydrogen_bonds_accepted": 0, "angle_from_the_leaving_atom": 88}, {"atoms": "Si2–N4", "group": "NH₂(Si)", "length_ang": 1.942, "bond_order": 0.47, "charge": -0.93, "hydrogen_bonds_accepted": 0, "angle_from_the_leaving_atom": 175}, {"atoms": "Si2–F8", "group": "F", "length_ang": 1.637, "bond_order": 0.58, "charge": -0.59, "hydrogen_bonds_accepted": 0, "angle_from_the_leaving_atom": 87}]}, {"point": "held point 1", "what": "No clearly lower saddle was found for this part, in which Si2–N6 breaks. So B3LYP-D4 held that bond at a series of lengths, and relaxed each structure from its neighbour, starting from an arrangement that the learned potential had searched for. This is that scan's highest point.", "scan's_lengths_ang": [1.97, 2.1, 2.26, 2.43, 2.6, 2.76, 2.92, 3.08, 3.24, 3.4, 3.56], "scan's_B3LYP-D4_energies_above_a_minimum_with_the_bond_whole_kJ_per_mol": [11.8, 15.0, 23.1, 30.1, 32.7, 33.9, 34.9, 35.8, 36.9, 38.1, 39.4], "free_energy_at_25_C_kJ_per_mol": {"ωB97M-V": -15.7, "PBE0-D3(BJ)": -9.6, "r²SCAN-D4": -14.3, "LC-ωPBE-D3(BJ)": -9.0, "ωB97M-V in C-PCM": -23.2}, "energy_without_thermal_terms_by_ωB97M-V_kJ_per_mol": -80.6, "centre": "Si2", "centre's_charge": 1.97, "centre's_neighbours": [{"atoms": "Si2–N6", "group": "NH₂(Si), which leaves", "length_ang": 3.557, "bond_order": 0, "charge": -1.03, "hydrogen_bonds_accepted": 0}, {"atoms": "Si2–O1", "group": "OH", "length_ang": 1.602, "bond_order": 0.81, "charge": -0.9, "hydrogen_bonds_accepted": 1, "angle_from_the_leaving_atom": 76}, {"atoms": "Si2–O3", "group": "OH", "length_ang": 1.588, "bond_order": 0.88, "charge": -0.92, "hydrogen_bonds_accepted": 0, "angle_from_the_leaving_atom": 80}, {"atoms": "Si2–N4", "group": "NH₂(Si)", "length_ang": 1.82, "bond_order": 0.56, "charge": -0.97, "hydrogen_bonds_accepted": 0, "angle_from_the_leaving_atom": 171}, {"atoms": "Si2–F8", "group": "F", "length_ang": 1.599, "bond_order": 0.65, "charge": -0.57, "hydrogen_bonds_accepted": 0, "angle_from_the_leaving_atom": 70}]}, {"point": "the products' complex", "molecules": "Si₂H₆NO₂F + SiH₆N⁺ + 4 H₂O", "free_energy_at_25_C_kJ_per_mol": {"ωB97M-V": -67.9, "PBE0-D3(BJ)": -65.8, "r²SCAN-D4": -65.0, "LC-ωPBE-D3(BJ)": -60.4, "ωB97M-V in C-PCM": -80.2}, "energy_without_thermal_terms_by_ωB97M-V_kJ_per_mol": -141.9, "centre": "Si2", "centre's_charge": 1.94, "centre's_neighbours": [{"atoms": "Si2–N6", "group": "NH₃(Si), which leaves", "length_ang": 3.814, "bond_order": 0, "charge": -0.79, "hydrogen_bonds_accepted": 0}, {"atoms": "Si2–O1", "group": "OH", "length_ang": 1.623, "bond_order": 0.79, "charge": -0.93, "hydrogen_bonds_accepted": 0}, {"atoms": "Si2–O3", "group": "OH", "length_ang": 1.629, "bond_order": 0.77, "charge": -0.92, "hydrogen_bonds_accepted": 1}, {"atoms": "Si2–N4", "group": "NH(Si)", "length_ang": 1.698, "bond_order": 0.8, "charge": -1.21, "hydrogen_bonds_accepted": 0}, {"atoms": "Si2–F8", "group": "F", "length_ang": 1.62, "bond_order": 0.61, "charge": -0.59, "hydrogen_bonds_accepted": 0}]}], "barrier": {"at_25_C_kJ_per_mol": {"ωB97M-V": 32.5, "PBE0-D3(BJ)": 32.5, "r²SCAN-D4": 28.6, "LC-ωPBE-D3(BJ)": 33.5, "ωB97M-V in C-PCM": 34.7}, "range_over_the_methods_kJ_per_mol": 6.1, "that_range_as_percent_of_ωB97M-V's_barrier": 19, "by_ωB97M-V_it_runs": "from intermediate 3 to held point 1", "its_parts_by_ωB97M-V_kJ_per_mol": {"energy_in_a_vacuum": 87.4, "the_continuum": -35.1, "zero_point_energy": -15.2, "thermal_enthalpy": 2.4, "minus_T_times_entropy": -7.0}, "the_same_rise_by_the_structures'_B3LYP-D4_kJ_per_mol": 19.6}, "rates": [{"celsius": 25, "barrier_by_ωB97M-V_kJ_per_mol": 32.5, "log10_of_the_rate_per_second_with_1_mol_per_L_of_etchant_with_its_parts_together": {"ωB97M-V": 7.1, "PBE0-D3(BJ)": 7.1, "r²SCAN-D4": 7.8, "LC-ωPBE-D3(BJ)": 6.9, "ωB97M-V in C-PCM": 6.7}}, {"celsius": 80, "barrier_by_ωB97M-V_kJ_per_mol": 38.4, "log10_of_the_rate_per_second_with_1_mol_per_L_of_etchant_with_its_parts_together": {"ωB97M-V": 7.2, "PBE0-D3(BJ)": 6.4, "r²SCAN-D4": 7.0, "LC-ωPBE-D3(BJ)": 6.5, "ωB97M-V in C-PCM": 7.8}}], "another_path": {"mechanism": "associative: the centre takes a new group, and the bond breaks afterwards", "points": ["the reactants' complex", {"point": "saddle 3", "what": "Between the two ends of its descents, Si2–F8 forms.", "unstable_mode_per_cm": "147i", "that_mode_mostly_changes": ["Si2–F8", "O9–H23"], "free_energy_at_25_C_kJ_per_mol": {"ωB97M-V": 29.4, "PBE0-D3(BJ)": 35.2, "r²SCAN-D4": 31.4, "LC-ωPBE-D3(BJ)": 33.4, "ωB97M-V in C-PCM": 26.0}, "energy_without_thermal_terms_by_ωB97M-V_kJ_per_mol": -44.6, "centre": "Si2", "centre's_charge": 1.85, "centre's_neighbours": [{"atoms": "Si2–N6", "group": "NH₂(Si), which leaves", "length_ang": 1.868, "bond_order": 0.52, "charge": -0.94, "hydrogen_bonds_accepted": 0}, {"atoms": "Si2–O1", "group": "OH", "length_ang": 1.634, "bond_order": 0.79, "charge": -0.9, "hydrogen_bonds_accepted": 0, "angle_from_the_leaving_atom": 96}, {"atoms": "Si2–O3", "group": "OH", "length_ang": 1.625, "bond_order": 0.77, "charge": -0.89, "hydrogen_bonds_accepted": 1, "angle_from_the_leaving_atom": 101}, {"atoms": "Si2–N4", "group": "NH(Si)", "length_ang": 1.691, "bond_order": 0.82, "charge": -1.19, "hydrogen_bonds_accepted": 0, "angle_from_the_leaving_atom": 101}, {"atoms": "Si2–F8", "group": "F", "length_ang": 2.476, "bond_order": 0.12, "charge": -0.61, "hydrogen_bonds_accepted": 1, "angle_from_the_leaving_atom": 173}], "other_changing_bonds": [{"atoms": "O9–H23", "length_ang": 1.166, "bond_order": 0.46}]}, "intermediate 2", "saddle 2", "intermediate 3", "held point 1", "the products' complex"], "barrier_at_25_C_kJ_per_mol": {"ωB97M-V": 32.5, "PBE0-D3(BJ)": 35.2, "r²SCAN-D4": 31.4, "LC-ωPBE-D3(BJ)": 33.5, "ωB97M-V in C-PCM": 34.7}}, "net_reaction": {"about": "That bond's reaction with the neutral reagent, between separate molecules in the continuum with no explicit water, each at 1 mol/L but for water, which is pure. Against eight measured equilibria, ωB97M-V's net reactions are 28 kJ/mol (109%) too favourable for the four in which HF replaces a borate's OH, and 6 (47%) off on average for the rest. Against the NBS tables (Wagman et al., J. Phys. Chem. Ref. Data 11, Suppl. 2, 1982), ωB97M-V in SMD hydrates a lone HF 14 kJ/mol (43%) too weakly, and a water 4 kJ/mol (16%) too strongly, which by itself makes the side with HF too high.", "smiles": "F + O[Si](O)(N[SiH3])N[SiH3] >> N[SiH3] + O[Si](O)(F)N[SiH3]", "free_energy_at_25_C_kJ_per_mol": {"ωB97M-V": -71.8, "PBE0-D3(BJ)": -67.1, "r²SCAN-D4": -76.9, "LC-ωPBE-D3(BJ)": -65.3, "CCSD(T)": -71.8, "ωB97M-V in C-PCM": -73.4}, "energy_without_thermal_terms_by_ωB97M-V_kJ_per_mol": -66.3}, "other_saddles_or_held_points": {"about": "These are the structures' own B3LYP-D4 energies, with no thermal terms, above the reactants' complex. None is on the paths above.", "list": [{"between": ["an adduct", "an adduct"], "is_a_saddle": true, "energy_kJ_per_mol": -2.9, "changing_bonds_ang": ["O–H 1.25", "O–H 1.17"]}, {"between": ["intermediate 2", "an adduct"], "is_a_saddle": true, "energy_kJ_per_mol": -1.4, "changing_bonds_ang": ["O–H 1.18", "O–H 1.24"]}, {"between": ["the products' complex", "intermediate 2"], "is_a_saddle": true, "energy_kJ_per_mol": 1.0, "changing_bonds_ang": ["Si–N 2.64"]}, {"between": ["intermediate 3", "an adduct"], "is_a_saddle": true, "energy_kJ_per_mol": 3.2, "changing_bonds_ang": ["Si–O 2.92"]}, {"between": ["intermediate 3", "intermediate 1"], "is_a_saddle": true, "energy_kJ_per_mol": 5.7, "changing_bonds_ang": ["N–H 1.30", "O–H 1.22"]}, {"between": ["the products' complex", "an adduct"], "is_a_saddle": true, "energy_kJ_per_mol": 13.3, "changing_bonds_ang": ["Si–N 2.80"]}, {"between": ["the products' complex", "an adduct"], "is_a_saddle": true, "energy_kJ_per_mol": 17.8, "changing_bonds_ang": ["Si–N 2.92", "O–H 1.49", "O–H 1.04"]}, {"between": ["the reactants' complex", "an adduct"], "is_a_saddle": true, "energy_kJ_per_mol": 52.9, "changing_bonds_ang": ["Si–F 2.25", "F–H 1.17", "O–H 1.18"]}]}, "starts_in_the_search": 8828, "doubts": ["Some of these results are doubtful; see the notes after them."], "series": ["Si(OH)–NHSiH₃, with OH or NHSiH₃ on the centre, in which what changes is the number of NHSiH₃ groups on the centre", "Si(NHSiH₃)(OH)₂–NHSiH₃ with each etchant"], "structures_ang": {"the separate cluster": ["O 1.106 1.674 -1.715", "Si 0.167 0.816 -0.665", "O -0.962 1.800 0.033", "N 0.983 0.200 0.704", "Si 0.586 0.372 2.384", "N -0.464 -0.460 -1.607", "Si -0.858 -2.058 -1.063", "H 1.444 2.533 -1.421", "H -1.684 2.144 -0.513", "H 1.817 -0.357 0.514", "H -0.804 -0.066 2.664", "H 0.715 1.774 2.861", "H 1.528 -0.479 3.150", "H -0.614 -0.278 -2.601", "H -1.700 -2.701 -2.101", "H 0.344 -2.906 -0.843", "H -1.604 -2.008 0.219"], "the reactants' complex": ["O -2.118 -1.148 -0.491", "Si -0.510 -1.148 -0.663", "O 0.353 -1.913 0.468", "N -0.105 -1.711 -2.208", "Si 1.426 -2.294 -2.801", "N -0.003 0.620 -0.564", "Si 0.186 1.534 -2.134", "F -2.993 -1.156 1.982", "O -1.561 0.481 2.898", "O -1.777 2.312 0.908", "O 2.392 1.060 0.948", "O 0.946 -0.497 2.650", "H -2.515 -1.156 0.418", "H 0.574 -1.477 1.336", "H -0.888 -1.798 -2.859", "H 2.489 -1.699 -1.959", "H 1.532 -3.774 -2.737", "H 1.592 -1.871 -4.212", "H 0.897 0.714 -0.036", "H 0.343 2.951 -1.751", "H -1.045 1.304 -2.912", "H 1.391 1.008 -2.797", "H -2.331 -0.413 2.432", "H -0.624 0.149 2.860", "H -0.688 1.158 0.016", "H -1.612 1.230 2.252", "H -2.688 2.396 0.583", "H -1.459 3.222 1.023", "H 2.589 1.996 1.115", "H 3.220 0.679 0.615", "H 1.410 -0.874 3.413", "H 1.577 0.120 2.207"], "saddle 1": ["O 1.978 -1.769 0.461", "Si 1.017 -0.918 -0.546", "O 0.771 0.593 -0.009", "N 2.304 -0.645 -1.865", "Si 3.505 0.721 -1.559", "N -0.249 -1.645 -1.403", "Si -1.881 -2.095 -0.977", "F -0.510 -1.621 1.376", "O 0.985 1.544 2.559", "O -1.261 0.142 2.733", "O -1.299 2.009 -0.705", "O -3.156 1.370 1.246", "H 1.527 -2.070 1.268", "H -0.035 1.120 -0.314", "H 2.820 -1.526 -2.021", "H 4.626 0.469 -2.484", "H 2.786 1.966 -1.875", "H 3.906 0.614 -0.147", "H -0.026 -1.874 -2.374", "H -2.611 -1.005 -0.294", "H -2.547 -2.351 -2.282", "H -1.977 -3.341 -0.182", "H 1.067 1.271 1.615", "H 0.924 2.511 2.542", "H 1.841 -0.464 -2.769", "H -0.477 0.767 2.770", "H -0.892 -0.769 2.035", "H -1.980 0.620 2.241", "H -2.018 1.813 -0.059", "H -1.655 1.750 -1.569", "H -3.814 0.726 0.934", "H -3.670 2.085 1.655"], "intermediate 1": ["O 1.651 -2.220 1.262", "Si 0.618 -1.050 0.685", "O 0.998 0.561 1.060", "N 1.869 -0.826 -0.830", "Si 3.442 0.002 -0.496", "N -0.678 -1.418 -0.386", "Si -2.284 -1.930 0.018", "F -0.431 -1.165 2.060", "O 0.405 0.943 -2.775", "O -0.007 2.300 -0.593", "O -2.376 2.239 0.262", "O -1.959 1.099 2.683", "H 1.388 -2.617 2.105", "H 0.713 0.864 1.937", "H 2.038 -1.758 -1.226", "H 3.889 -0.319 0.870", "H 4.415 -0.507 -1.489", "H 3.221 1.447 -0.688", "H -0.483 -1.434 -1.385", "H -3.080 -0.879 0.698", "H -2.958 -2.263 -1.264", "H -2.305 -3.137 0.883", "H -0.384 0.576 -3.205", "H 0.892 1.403 -3.478", "H 1.390 -0.300 -1.582", "H 0.455 1.683 0.067", "H -1.015 2.286 -0.306", "H 0.088 1.842 -1.493", "H -2.284 1.797 1.151", "H -2.950 1.656 -0.260", "H -1.508 0.242 2.547", "H -2.770 0.885 3.168"], "intermediate 2": ["O -0.766 -1.112 0.025", "Si 0.180 -0.058 -0.879", "O 0.965 1.148 0.005", "N 0.482 -0.266 -2.554", "Si -0.445 0.377 -3.873", "N 1.691 -1.242 -0.380", "Si 1.458 -3.033 -0.558", "F -1.168 0.971 -1.212", "O -2.488 2.421 0.756", "O -0.174 -1.379 2.713", "O -1.043 2.547 3.038", "O 0.875 0.953 2.633", "H -1.720 -0.939 -0.005", "H 0.599 2.038 -0.124", "H 1.295 -0.805 -2.847", "H 0.196 -0.117 -5.118", "H -0.451 1.862 -3.910", "H -1.856 -0.084 -3.856", "H 1.920 -1.043 0.603", "H 0.839 -3.520 0.687", "H 0.612 -3.270 -1.742", "H 2.800 -3.625 -0.747", "H -2.688 3.294 0.383", "H -2.036 1.935 0.036", "H 2.527 -0.933 -0.892", "H -1.595 2.513 2.209", "H -0.431 -1.419 1.761", "H 0.441 -2.117 2.847", "H -1.628 2.256 3.755", "H 0.088 1.606 2.850", "H 0.506 -0.001 2.759", "H 1.018 1.041 1.638"], "saddle 2": ["O -0.868 0.388 -2.727", "Si -1.041 0.743 -1.115", "O -0.757 2.256 -0.457", "N -1.318 -0.602 0.036", "Si -2.963 -1.206 0.356", "N 0.902 0.460 -0.978", "Si 1.927 1.201 -2.268", "F -2.714 1.050 -1.253", "O 0.473 2.411 2.021", "O 1.034 -2.380 -0.430", "O 1.827 -1.838 2.189", "O -0.235 -0.111 2.267", "H -1.677 0.442 -3.257", "H -1.545 2.817 -0.393", "H -0.700 -1.397 -0.193", "H -3.660 -1.605 -0.885", "H -2.786 -2.399 1.219", "H -3.721 -0.174 1.090", "H 1.210 0.796 -0.057", "H 1.323 2.477 -2.692", "H 3.260 1.439 -1.670", "H 2.025 0.231 -3.374", "H 1.088 -0.563 -0.948", "H 0.105 2.506 1.112", "H 1.424 2.581 1.933", "H 0.109 0.837 2.257", "H 1.563 -3.025 -0.922", "H 1.422 -2.336 0.472", "H 2.709 -1.442 2.284", "H 1.790 -2.537 2.861", "H 0.558 -0.718 2.297", "H -0.763 -0.303 1.224"], "intermediate 3": ["O 0.424 -0.450 0.978", "Si 1.055 -0.055 -0.491", "O 0.448 1.105 -1.465", "N 0.016 -1.501 -1.268", "Si 0.056 -3.093 -0.402", "N 2.237 1.320 0.271", "Si 1.455 2.898 0.714", "F 2.406 -0.840 -0.980", "O -2.840 -0.804 -1.207", "O 1.384 0.760 3.154", "O -2.326 -0.189 1.388", "O -1.707 0.863 -3.035", "H 0.776 -0.037 1.812", "H -0.335 0.979 -2.068", "H 0.317 -1.625 -2.243", "H 1.400 -3.284 0.173", "H -0.233 -4.134 -1.413", "H -0.995 -3.058 0.629", "H 2.743 0.937 1.079", "H 1.468 3.735 -0.500", "H 0.088 2.624 1.186", "H 2.276 3.514 1.777", "H -1.354 -0.318 1.309", "H -2.618 -0.859 2.024", "H -0.985 -1.224 -1.335", "H -3.481 -1.524 -1.305", "H 0.686 1.131 3.717", "H 1.897 0.180 3.740", "H -2.788 -0.602 -0.238", "H 2.968 1.501 -0.428", "H -2.287 0.329 -2.442", "H -2.151 1.720 -3.130"], "held point 1": ["O -0.250 -0.060 0.559", "Si 0.429 0.787 -0.620", "O -0.568 1.558 -1.585", "N 1.457 2.054 0.186", "Si 0.664 3.069 1.510", "N -1.079 -1.962 -2.300", "Si -0.708 -3.157 -1.115", "F 1.540 -0.041 -1.417", "O 3.380 0.467 1.504", "O 1.329 -1.275 2.192", "O -3.038 -0.334 0.646", "O -3.076 0.993 -1.730", "H 0.323 -0.594 1.212", "H -1.557 1.326 -1.683", "H 1.867 2.677 -0.528", "H 0.638 2.196 2.695", "H -0.681 3.410 1.014", "H 1.534 4.247 1.677", "H -2.054 -1.790 -2.540", "H 0.698 -2.980 -0.677", "H -1.631 -2.972 0.031", "H -0.846 -4.573 -1.570", "H -2.058 -0.319 0.706", "H -3.266 -1.274 0.585", "H 2.282 1.560 0.622", "H 4.075 0.099 0.933", "H 1.524 -2.185 1.917", "H 2.161 -0.769 2.034", "H 3.854 0.893 2.236", "H -0.497 -1.889 -3.134", "H -3.256 0.378 -2.458", "H -3.191 0.458 -0.901"], "the products' complex": ["O 2.545 0.119 -0.521", "Si 1.900 -1.332 -0.184", "O 0.996 -1.381 1.170", "N 0.956 -1.964 -1.445", "Si 1.099 -1.769 -3.164", "N -1.508 -0.012 0.907", "Si -3.058 -0.629 1.632", "F 3.216 -2.244 0.065", "O 0.019 2.219 1.811", "O 1.567 0.341 3.077", "O 0.790 2.129 -0.817", "O -1.477 0.921 -1.796", "H 1.927 0.885 -0.665", "H 1.256 -0.803 1.951", "H -1.347 0.304 -2.535", "H 2.359 -1.041 -3.439", "H 1.116 -3.087 -3.846", "H -0.042 -0.991 -3.720", "H -1.593 0.225 -0.107", "H -4.055 0.439 1.435", "H -3.391 -1.860 0.892", "H -2.770 -0.883 3.056", "H 0.196 -2.578 -1.142", "H -1.149 0.859 1.361", "H -0.252 3.086 2.149", "H 0.344 2.366 0.890", "H 1.193 0.133 3.947", "H 1.028 1.093 2.732", "H -0.014 1.768 -1.264", "H 1.080 2.884 -1.351", "H -2.216 1.490 -2.064", "H -0.716 -0.687 0.986"], "saddle 3": ["O -1.175 -2.353 0.924", "Si -0.316 -1.418 -0.104", "O 0.623 -0.286 0.586", "N -0.874 -0.986 -1.641", "Si -1.773 0.406 -2.188", "N 0.960 -2.710 -0.545", "Si 2.276 -2.252 -1.748", "F -2.179 0.062 0.582", "O -1.540 1.807 2.019", "O 1.530 2.040 -0.603", "O -0.313 3.633 0.605", "O 0.481 0.416 3.181", "H -1.962 -1.909 1.281", "H 0.586 -0.101 1.560", "H -0.798 -1.713 -2.355", "H -1.283 1.642 -1.548", "H -3.240 0.288 -2.008", "H -1.517 0.491 -3.650", "H 0.483 -3.561 -0.882", "H 1.633 -2.298 -3.072", "H 2.735 -0.905 -1.374", "H 3.329 -3.274 -1.595", "H -1.868 0.955 1.294", "H -0.824 1.406 2.574", "H 1.401 -3.011 0.337", "H -1.095 2.534 1.471", "H 1.271 1.174 -0.211", "H 2.439 2.192 -0.304", "H 0.383 3.117 0.120", "H -0.885 4.003 -0.085", "H 0.251 -0.258 3.842", "H 1.262 0.872 3.535"]}, "notes_on_the_results": {"doubts": ["The highest point of the climb is held point 1, and no saddle, so the barrier is only a rough one."]}, "run_times": ["search by a learned potential (OrbMol-v2) plus a model of solvation (32 atoms): 1,182 s on 32 vCPUs (AMD EPYC).", "convergence of saddles, with the descents to their ends, by B3LYP-D4 in C-PCM water, in PySCF, 18 runs (32 atoms): 87 to 1,427 s each on 16 vCPUs (AMD EPYC, Intel Xeon).", "relaxation of the lowest candidates by B3LYP-D4 in C-PCM water, in PySCF, 5 runs (32 atoms): 399 to 635 s each on 16 vCPUs (AMD EPYC, Intel Xeon).", "vibrations by B3LYP-D4 in C-PCM water, in PySCF, 10 runs (32 atoms): 760 to 1,350 s each on 32 vCPUs (AMD EPYC, Intel Xeon).", "def2-TZVPD single points in PySCF, in four functionals in SMD water, and in ωB97M-V also in C-PCM and a vacuum, 17 runs (32 atoms): 563 to 863 s each on 8 vCPUs (AMD EPYC, Intel Xeon).", "search by a learned potential (OrbMol-v2) plus a model of solvation, 5 runs (12 to 32 atoms): 90 to 1,384 s each on 16 vCPUs (AMD EPYC, Intel Xeon).", "relaxed scan of a bond by B3LYP-D4 in C-PCM water, in PySCF (32 atoms): 998 s on 16 vCPUs (AMD EPYC).", "relaxation of the lowest candidates by B3LYP-D4 in C-PCM water, in PySCF (17 atoms): 159 s on 8 vCPUs (Intel Xeon).", "vibrations by B3LYP-D4 in C-PCM water, in PySCF (17 atoms): 153 s on 16 vCPUs (AMD EPYC).", "relaxation of the lowest candidates by B3LYP-D4 in C-PCM water, in PySCF, 8 runs (2 to 15 atoms): 12 to 185 s each on 4 vCPUs (AMD EPYC, Intel Xeon).", "vibrations by B3LYP-D4 in C-PCM water, in PySCF, 4 runs (2 to 15 atoms): 7 to 370 s each on 4 vCPUs (AMD EPYC).", "search by a learned potential (OrbMol-v2) plus a model of solvation, 2 runs (2 to 7 atoms): 11 to 22 s each on 4 vCPUs (AMD EPYC).", "def2-TZVPD single points in PySCF, in four functionals in SMD water, and in ωB97M-V also in C-PCM and a vacuum, 5 runs (2 to 17 atoms): 11 to 229 s each on 4 vCPUs (AMD EPYC)."]}